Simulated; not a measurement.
{"formula": "YMnS3", "space_group": "Pnma", "property": "magnetic moments under pressure", "method": {"name": "r²SCAN, from cells of slightly less and more volume with the shape and atoms relaxed, at 0 K", "program": "dft", "known_error": "In our tests of r²SCAN on three strongly magnetic metals, the net moment's fall with pressure was within 12% of the measured one in two of them, but three times too small in YFe₂, and in 29 crystals whose d ln m/d ln V was 1 or more, another meta-GGA found no magnetic order in half, and typically differed by a factor of two in the rest."}, "notes": ["The remaining notes are on the crystal's structure and ground state.", "r²SCAN can give a metal moments that are too large, or that the real one lacks, and can choose the wrong order."], "caution": "The crystal's structure or ground state is in some doubt; see the notes after the results.", "values": {"log_moment_slope_with_log_volume": null, "hydrostatic_bulk_modulus_GPa": null}, "structure": {"cell": {"a": 7.06, "b": 8.928, "c": 6.213}, "sites": [["Y", "4c", 0.1117, 0.25, 0.4582], ["Mn", "4a", 0, 0, 0], ["S", "4c", 0.4681, 0.25, 0.6303], ["S", "8d", 0.1735, 0.5576, 0.6848]], "relaxed_in": "r²SCAN", "starting_structure": "a calculated one from the Alexandria database"}, "ground_state": {"method": "r²SCAN", "program": "dft", "energy_above_hull_meV_per_atom": 15, "magnetic_order": "ferromagnetic"}, "notes_on_the_results": {"notes": ["Under pressure the cell's shape doesn't follow smoothly, so the numbers that follow may be far off, and don't count as results. With 2% less and more volume (steps of 0.02 in ln V), and the shape and atoms relaxed, in the same magnetic order, the pressure changes by +1.54 and −1.47 GPa, which is a bulk modulus of 75.1 GPa. Each 1% of volume changes a by 0.57%, b by 0.05% and c by 0.38%. The integral of the spin density's size, which is 0.88 μB per atom, changes by −0.65% when squeezed and by +0.63% when stretched, so d ln m/d ln V is 0.32. The net moment doesn't change.", "The remaining notes are on the crystal's structure and ground state.", "The gap depends on the magnetic order: on the k-points of the final runs in r²SCAN, an order with opposed spins at +9.5 meV per Mn has a gap of about 0.3 eV, where the given order has none.", "The ground state's bands, in r²SCAN, touch or overlap only slightly, and that functional can close a real gap."]}, "run_times": {"this_property": ["r²SCAN relaxation in a fixed cell, 8 runs (20 atoms, 240 k-points, spin-polarised): from 38 s (2 steps) to 89 s (4 steps) on 16 vCPUs (AMD EPYC), summing to 8.1 min."]}}